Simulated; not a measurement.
{"formula": "Pd4PtAg3", "space_group": "C2/m", "property": "orbital make-up of the electronic states", "method": {"name": "r²SCAN, with Löwdin's projections of the states", "program": "our DFT code", "known_error": "In our tests on 61 crystals, our DFT code and VASP agreed within 0.05 eV on a centre and 1 point on a share nine times in ten, but another choice of orbitals often changes a share by 10 to 60% of itself, and typically moves a centre by 0.1 eV, or by 0.3 for an early metal's d and 0.7 for a metal's p."}, "notes": ["Our DFT code projects the states on free atoms' orbitals, made orthogonal by Löwdin's method, and our own script averages over energy, so counts and shares are approximate.", "A shell's centre is the mean energy of the middle 80% of its filled states, over all its element's atoms, and its marks are the means around their 10% and 90% points. Its count includes its share of the bonds, so a formally empty shell has one too.", "Energies are from the Fermi level, and states are counted down to −12 eV. A shell may have gaps between its marks, so its centre is a mean and needn't be a level. Weight in a distant band can pull a mark far out, and the centre too.", "Densities of states are of both spins, and are converged to about 5%, except beside narrow peaks and in dips. Those at the Fermi level are averaged over about 0.1 eV, so beside a steep edge they take in its tail.", "The rest of the states lies in shells that aren't named, such as most elements' outer s, or in no orbital, as between the atoms. Most metals' empty p shells aren't projected on, so their neighbours' counts and shares take in part of that weight.", "These states are calculated without spin–orbit coupling, which would split Pt 5d."], "structure": {"cell": {"a": 9.733, "b": 5.615, "c": 4.903, "beta": 109.94}, "sites": [["Pd", "4e", 0.25, 0.25, 0], ["Pd", "4i", 0.2468, 0, 0.4907], ["Pt", "2a", 0, 0, 0], ["Ag", "2b", 0, 0.5, 0], ["Ag", "4h", 0, 0.2498, 0.5]], "relaxed_in": "r²SCAN", "starting_structure": "a calculated one from the Alexandria database"}, "values": {"filled_shells": {"Pd 4d": {"electrons_per_atom": 9.4, "centre_eV": -2.2, "lower_mark_eV": -4.5, "upper_mark_eV": -0.6}, "Pt 5d": {"electrons_per_atom": 9.2, "centre_eV": -2.39, "lower_mark_eV": -4.9, "upper_mark_eV": -0.5}, "Ag 4d": {"electrons_per_atom": 9.8, "centre_eV": -4.26, "lower_mark_eV": -5.5, "upper_mark_eV": -2.1}}, "states_at_the_fermi_level_per_eV_per_atom": 1.01, "mean_states_per_eV_per_atom_in_ranges_from_the_fermi_level": {"−1.5 to 0 eV": 1.6, "−0.3 to 0 eV": 1.13, "0 to 0.3 eV": 0.53, "0 to 1.5 eV": 0.32}, "shares_at_the_fermi_level_percent": {"Pd 4d": 67, "Pt 5d": 19, "Ag 4d": 4, "the rest": 9}, "states_at_the_fermi_level_per_eV_per_atom_of_its_element": {"Pd 4d": 1.35, "Pt 5d": 1.55, "Ag 4d": 0.11}}, "ground_state": {"method": "r²SCAN", "program": "our DFT code", "energy_above_hull_meV_per_atom": 31, "magnetic_order": "none"}, "notes_on_the_results": {"notes": ["Within 1.5 eV of the Fermi level the density of states, per eV and atom and averaged over about 0.1 eV, is highest (2.23) at −0.90 eV. Within 1.5 eV of the Fermi level it is lowest (0.26) at +0.80 eV."]}, "run_times": {"this_property": ["Our DFT code, r²SCAN single point with density of states (8 atoms, 8×8×8 k-mesh, 14×14×14 k-mesh for the density of states): 51 s on 16 vCPUs (AMD EPYC)."]}}